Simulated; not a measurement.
{"formula": "Hg4CdSe5", "space_group": "I-4m2", "property": "optical response and colour of a metal", "method": {"name": "r²SCAN+rVV10", "program": "dft", "known_error": "In our tests on 21 metals, its reflectance near 633 nm missed the measured one by 4 percentage points in the median, but by 19 to 28 in copper, TiN and AuAl₂, and in an earlier test by 38 in VN."}, "notes": ["The spectrum is that of independent particles, without local fields or spin–orbit coupling. The free electrons' damping isn't calculated, but taken as 0.1 eV. The transitions between bands are smeared by 0.1 eV, and their lifetimes, which would smooth peaks and dips, are left out.", "A reflectance is a flat surface's at normal incidence, and the colour is that of its mirror reflection in daylight. They and ε are means over polarisations. The film is free-standing and has that mean ε, and the sunlight is AM1.5G. The sphere is far smaller than the wavelength, and a value for a range is a mean over photon energy."], "caution": "Some of these results are doubtful; see the notes after them.", "values": {"unscreened_plasma_energy_of_free_electrons_eV": null, "polarisation_of_plasmon_and_onset": "none, as they are those of the mean ε", "lowest_plasmon_eV": null, "interband_onset_eV": null, "reflectance_percent": {"450 nm": 31, "550 nm": 33, "633 nm": 29, "650 nm": 29}, "permittivity_at_633_nm": {"ε1": 9.7, "ε2": 4.5}, "interband_ε2": {"0.5 eV": 4.2, "0.75 eV": 3.8, "1 eV": 3.8, "1.25 eV": 3.6, "1.5 eV": 3.7, "2 eV": 4.7, "3 eV": 6.5, "5 eV": 6.3}, "colour_CIELAB": {"L*": 64, "a*": -5, "b*": 1, "C*": 5}, "sunlight_absorbed_by_an_opaque_piece_percent": 71, "daylight_through_a_10_nm_film_percent": 48, "width_of_hyperbolic_range_eV": 0.0, "absorption_of_a_small_sphere_in_water_um2_per_um3": {"400 to 700 nm": 11, "700 to 1350 nm": 3.0}, "mean_interband_ε2_from_800_to_2500_nm": 3.8}, "structure": {"cell": {"a": 4.34, "c": 30.659}, "sites": [["Hg", "4e", 0, 0, 0.1998], ["Hg", "4e", 0, 0, 0.4005], ["Cd", "2a", 0, 0, 0], ["Se", "2c", 0, 0.5, 0.25], ["Se", "4f", 0, 0.5, 0.0491], ["Se", "4f", 0, 0.5, 0.6496]], "relaxed_in": "r²SCAN+rVV10", "starting_structure": "a calculated one from the Materials Project"}, "ground_state": {"method": "r²SCAN+rVV10", "program": "dft", "energy_above_hull_meV_per_atom": 22, "magnetic_order": "none"}, "notes_on_the_results": {"notes": ["In this method it is a semimetal, whose few free carriers depend on how the Fermi level is smeared. Their plasma energy comes out about 0.2 eV (0.2 across c and 0.1 along c), which is too rough to count as a value, and the plasmon gets none either.", "Up to 8 eV, the mean ε₂ of the transitions between bands has local peaks of 8.3 at 2.5 eV, 9.4 at 5.5 eV and 9.0 at 7.0 eV. It is already over 1 at 0.3 eV, the lowest energy that is looked at, so no onset is given.", "The absorption of a small sphere of it in water has no strong, clear peak between 0.5 and 5 eV, but rises to 28 μm² per μm³ by 5 eV. The sphere's plasmon needs ε₁ near −3.5 and a small ε₂.", "The remaining notes are on the crystal's structure and ground state.", "The ground state's bands, in r²SCAN+rVV10, touch or overlap only slightly, and that functional can close a real gap."]}, "run_times": {"this_property": ["r²SCAN+rVV10 single point with independent-particle optics (10 atoms, 200 k-points, 79 empty bands): 77 min on 4 vCPUs (AMD EPYC)."]}}